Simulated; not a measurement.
{"formula": "Zr3Pd2N", "space_group": "Cmmm", "property": "optical response and colour of a metal", "method": {"name": "r²SCAN", "program": "dft", "known_error": "In our tests on 21 metals, its reflectance near 633 nm missed the measured one by 4 percentage points in the median, but by 19 to 28 in copper, TiN and AuAl₂, and in an earlier test by 38 in VN."}, "notes": ["The spectrum is that of independent particles, without local fields or spin–orbit coupling. The free electrons' damping isn't calculated, but taken as 0.1 eV. The transitions between bands are smeared by 0.1 eV, and their lifetimes, which would smooth peaks and dips, are left out.", "A reflectance is a flat surface's at normal incidence, and the colour is that of its mirror reflection in daylight. They and ε are means over polarisations. The film is free-standing and has that mean ε, and the sunlight is AM1.5G. The sphere is far smaller than the wavelength, and a value for a range is a mean over photon energy.", "The lowest plasmon is taken as the first energy at which ε₁ rises through zero with an ε₂ under 2, or under 5 if that zero is sharp. The strongest peak of energy loss can lie far higher. Over 8 eV ε₁ often grazes zero, so the plasmon can be many eV wide, and another zero could have counted. Its energy hasn't been tested against measurement."], "structure": {"cell": {"a": 4.595, "b": 13.205, "c": 3.281}, "sites": [["Zr", "2a", 0, 0, 0], ["Zr", "4j", 0, 0.3785, 0.5], ["Pd", "4i", 0, 0.1968, 0], ["N", "2b", 0.5, 0, 0]], "relaxed_in": "r²SCAN", "starting_structure": "a calculated one from the Alexandria database"}, "values": {"unscreened_plasma_energy_of_free_electrons_eV": 3.34, "least_unscreened_plasma_energy_over_polarisations_eV": 2.88, "polarisation_of_plasmon_and_onset": "along b", "lowest_plasmon_eV": 12.66, "interband_onset_eV": null, "reflectance_percent": {"450 nm": 50, "550 nm": 49, "633 nm": 51, "650 nm": 52}, "permittivity_at_633_nm": {"ε1": 0.47, "ε2": 17}, "interband_ε2": {"0.5 eV": 68, "0.75 eV": 43, "1 eV": 32, "1.25 eV": 26, "1.5 eV": 25, "2 eV": 16, "3 eV": 13, "5 eV": 9.3}, "colour_CIELAB": {"L*": 76, "a*": 0, "b*": 1, "C*": 1}, "sunlight_absorbed_by_an_opaque_piece_percent": 44, "daylight_through_a_10_nm_film_percent": 26, "width_of_hyperbolic_range_eV": 0.0, "absorption_of_a_small_sphere_in_water_um2_per_um3": {"400 to 700 nm": 16, "700 to 1350 nm": 5.5}, "mean_interband_ε2_from_800_to_2500_nm": 36}, "ground_state": {"method": "r²SCAN", "program": "dft", "energy_above_hull_meV_per_atom": 93, "magnetic_order": "none"}, "notes_on_the_results": {"notes": ["The free electrons' plasma energy is 3.34 eV (2.9 along a, 3.6 along b and 3.5 along c). The plasmon is given for light polarised along b, where the crystal conducts best. That polarisation's ε₁ first rises through zero at 0.74 eV, but with an ε₂ of 45 that is too damped to count as a plasmon. The lowest zero that is sharp, or has little loss, is the plasmon at 12.66 eV.", "Up to 8 eV, the mean ε₂ of the transitions between bands has a local peak of 14 at 3.8 eV. For light polarised along b, the ε₂ of the transitions between bands is already over 1 at 0.3 eV, the lowest energy that is looked at, so no onset is given. A clear window, in which it stays under 1 just above the plasmon, is looked for only where the plasmon lies under 5 eV.", "At 633 nm, by axis, ε is 7.3 + 16i along a, −5.9 + 20i along b and 0.10 + 15i along c. Depending on the polarisation, it reflects 45% along a, 60% along b and 49% along c, a contrast of 15 points.", "The absorption of a small sphere of it in water has no strong, clear peak between 0.5 and 5 eV, but rises to 56 μm² per μm³ by 5 eV. The sphere's plasmon needs ε₁ near −3.5 and a small ε₂.", "From 0.75 eV to 2.77 eV, ε₁ is negative for one polarisation and positive for another, and that is the widest of several such stretches. But to count as hyperbolic it has to be larger in size than ε₂ in both, and no such range is 0.05 eV wide. Within that stretch it comes nearest at 1.86 eV, where ε is 5.9 + 16i along a, −8.1 + 22i along b and −1.1 + 16i along c."]}, "run_times": {"this_property": ["r²SCAN single point with independent-particle optics (6 atoms, 660 k-points, 330-point k-mesh for the optics, 95 bands, k·p interpolation between the k-points): 79 s on 4 vCPUs (AMD EPYC)."]}}